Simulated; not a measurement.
{"property": "capture of carriers at a defect's level", "host": "zinc-blende ZnTe", "formula": "ZnTe", "space_group": "F-43m", "defect": "Ge on a site of Zn", "symbol": "Ge_Zn", "level": "(+2/+1)", "series": ["Capture at the levels of Ge_Zn in zinc-blende ZnTe", "Capture at the (+2/+1) level of Ge_Zn in zinc-blende ZnTe, alone and with a neighbouring defect", "Capture at the (+2/+1) level of defects on a site of Zn in zinc-blende ZnTe", "Capture at the (+2/+1) level of Ge on a cation's site, in several hosts"], "method": "Every value is calculated by DFT, and not measured, in our plane-wave PAW DFT code. Each is under its method's name: the screened hybrid HSE06; DD-r²SCAN, which is r²SCAN with a share of 1/ε∞ = 0.127 of unscreened exact exchange; the middle-range hybrid HISS; or plain r²SCAN, whose gap is too narrow. The cell has 216 sites, on r²SCAN's lattice, with one mean-value k-point and smooth cutoffs centred on 330 eV (HSE06 and HISS) and 540 eV (DD-r²SCAN and r²SCAN). The defect's runs and the band edges take large frozen cores for Te. Each charge's start came from a search of many sites, shapes and spins in r²SCAN and HSE06. HSE06 relaxed those starts. To find two states that a downhill path joins, one charge's structure is then given the other charge and relaxed. Each method relaxed both states at those spins, and followed each along the line through the minima, with closed shells kept unpolarised. Lower electronic states were searched for at both minima's structures, and not at the other points. The points take a looser SCF tolerance than the default, which moved a test's energy by under 0.2 meV. Where the carrier leaves its orbital on the defect, the difference of the two curves is extended as a straight line. Levels have Kumagai and Oba's correction (Phys. Rev. B 89, 195205), and count from that method's own band edges. The ions beyond the cell are added, as a second vibration that a point charge displaces, to the relaxation energies, Huang–Rhys factors, light, barriers and cross-sections. Cross-sections follow Alkauskas, Yan and Van de Walle (Phys. Rev. B 90, 075202), on each method's anharmonic curves. All take HSE06's electron–phonon coupling with the bands within 26 meV of the edge, uncorrected for the cell's charge, and a point charge's Sommerfeld factor at HSE06's harmonic mean mass. That analysis is by our own code. There is no spin–orbit coupling, dispersion term, vibrational entropy or narrowing of the gap by vibrations.", "lab_check": {"result": "This kind missed most of the marks that were set before it was compared with measurements. Only its levels passed. The figures are HSE06's, mostly for Si, Ge and GaN, and no gate oxide or silicon nitride was checked.", "levels": "Passed in HSE06 and DD-r²SCAN, and missed in the other two. 55 of 57 were found, and missed by 0.13 eV on average (10% of the gap), and by up to 0.67. DD-r²SCAN's missed by 0.13, HISS's by 0.18 and r²SCAN's by 0.28. Differences within a host missed by 0.14 eV, which is 90% of their mean size, though those over 0.2 eV had the right sign in 93% of pairs. The only three in oxides (Ga₂O₃ and ZnO) were all about 0.4 eV too shallow (34 to 71% of their depth). HSE06's gaps of GaN and AlN are 8% too narrow, and the other hybrids' 5 to 16% too wide. Oxides' gaps may be further off.", "relaxation_energies": "Missed. 20 were too large by 0.17 eV on average (53% of the measured mean), as an offset and not a factor, and the other hybrids' were larger still. In GaN about 0.07 eV of that comes from how the measured ones are defined. Changes within a host were good to 28%, and those over 0.1 eV had the right sign in 96% of pairs. Ten phonon energies were 37% too low, largely as they leave out the ions beyond the cell.", "light": "Missed. All 16 energies were too low, by 0.45 eV on average (17%; DD-r²SCAN's missed by 12% and HISS's by 11%) and by up to 1.3 in ZnO, though changes over 0.2 eV within a host all had the right sign. Ten widths in GaN were within 11% on average, but their order was unreliable.", "cross_sections": "Missed badly. 30 of 44 got a value. The 16 that release under three times their relaxation energy were off by a median factor of 10, and by up to 10⁵. The other 14 were off by a median factor of about 6,000, and by up to 10¹⁰ or more, nearly all too low, as were all 7 at attractive centres.", "barriers": "Missed. The cross-sections' own had a value for only 11, which missed by 0.02 eV on average, or as much as their size. Of the 16 classical barriers on the curves, 8 were under 0.1 eV, and the rest were 0.12 to 2.3 eV. So a high barrier or a small cross-section here doesn't show that the real capture is slow."}, "known_error": "A random sample, of 69 levels of 25 defects, was repeated in HSE06 in a cell about twice as large, at one k-point. In gaps over 2 eV the levels moved by 0.3% of the gap on average, the relaxation energies by 1.5% of their mean and the barriers by 5% of theirs. In narrower gaps those were 1.3%, 7% and 27%, the last mostly in a few cases. Cross-sections typically moved under twofold, but at worst by over 10⁵ (in Ge). By the later, fuller set of those repeats, about one in nine distances between the minima, and one in seven Huang–Rhys factors, moved by 10% or more. Searching 26 crossings in all coordinates changed their barriers by about 20% of their mean, and lowered 5 by over 0.1 eV. In a small cell, VASP's HSE06 repeated 172 sums of the two relaxation energies to 0.3% of their mean in the wider gaps, and to 0.5% in the narrower. In one more it ended in another electronic state, and was 55% higher. A barrier that rests on an extended curve is rough. Searching 47 defects again, with three times the random moves, found a state that was over 0.1 eV lower at 5 of their 154 stable charges (3%), all in oxides.", "definitions": "Q is the mass-weighted distance along the straight line from the higher charge's minimum (x = 0) to the lower's (x = 1). A charge's relaxation energy is its energy at the other's structure above its own minimum. Its phonon energy is from the cell's curvature along Q about that minimum, and its Huang–Rhys factor counts the phonons in its relaxation. A barrier on the curves is the least classical energy at which the two states meet, with the carrier at its band's edge. Tunnelling or a crossing off the line can make a real activation energy far lower, and a repulsive centre's field adds to it. Marcus's is (released − λ)²/4λ, for the mean relaxation energy λ, where the two are within twofold. A capture is inverted if it releases more than the final charge's relaxation energy. Light's energies are vertical ones, between the level and that band's edge. They're given where they lie in the gap and both charges keep the carrier on the defect, and don't show that it glows. A width is at half height, for a Gaussian. It takes one vibration along the line for all those in the cell, and so is narrower than they would give wherever soft and stiff ones both take part. A cross-section is for direct capture by many phonons alone, into one final structure, and is the coefficient over √(3kT/m), with the density-of-states mass. It leaves out capture through excited or hydrogen-like states, other vibrations, Auger capture and light, so a real one can be far larger. The carrier is taken to be in its band, though many oxides trap holes by themselves. A host's atom between the sites, with an empty site beside it, has sometimes just swung aside by about 1 Å, with its bonds whole. A small v is a vacancy.", "band_gap_eV": {"HSE06": 2.24, "DD-r²SCAN": 2.49, "HISS": 2.63, "r²SCAN": 1.8}, "level_above_valence_band_eV": {"HSE06": 0.54, "DD-r²SCAN": 0.57, "HISS": 0.72, "r²SCAN": 0.21}, "distance_between_the_minima_u½Å": {"HSE06": 3.25, "DD-r²SCAN": 3.3, "HISS": 3.38, "r²SCAN": 3.12}, "longest_move_of_an_atom_Å": {"HSE06": 0.12, "DD-r²SCAN": 0.12, "HISS": 0.13, "r²SCAN": 0.11}, "part_of_each_relaxation_energy_from_ions_beyond_the_cell_eV": 0.04, "states": [{"charge": 2, "net_spin_μB": 0, "structure_in_HSE06": "One Ge lies on a 4-fold site of Zn, with 4 Te at 2.63 Å.", "relaxation_energy_eV": {"HSE06": 0.31, "DD-r²SCAN": 0.31, "HISS": 0.35, "r²SCAN": 0.26}, "phonon_energy_meV": {"HSE06": 15, "DD-r²SCAN": 15, "HISS": 16, "r²SCAN": 14}, "Huang_Rhys_factor": {"HSE06": 19.0, "DD-r²SCAN": 19.0, "HISS": 21.0, "r²SCAN": 17.0}}, {"charge": 1, "net_spin_μB": 1, "structure_in_HSE06": "One Ge lies on a 4-fold site of Zn, with 4 Te at 2.74 to 2.75 Å.", "relaxation_energy_eV": {"HSE06": 0.33, "DD-r²SCAN": 0.34, "HISS": 0.38, "r²SCAN": 0.29}, "phonon_energy_meV": {"HSE06": 15, "DD-r²SCAN": 15, "HISS": 15, "r²SCAN": 14}, "Huang_Rhys_factor": {"HSE06": 21.0, "DD-r²SCAN": 22.0, "HISS": 24.0, "r²SCAN": 19.0}}], "electron_capture": {"reaction": "Ge_Zn(+2) + e⁻ → Ge_Zn(+1)", "centre": "attractive", "energy_released_eV": {"HSE06": 1.71, "DD-r²SCAN": 1.92, "HISS": 1.91, "r²SCAN": 1.59}, "barrier_rests_on_an_extended_curve_in": "DD-r²SCAN, HISS and r²SCAN", "Marcus's_barrier_eV": {"HSE06": 1.5, "DD-r²SCAN": 1.95, "HISS": 1.65, "r²SCAN": 1.58}, "emitted_light_eV": {"HSE06": 1.37, "DD-r²SCAN": 1.58, "HISS": 1.53, "r²SCAN": 1.3}, "its_width_at_0_K_eV": {"HSE06": 0.18, "DD-r²SCAN": 0.18, "HISS": 0.19, "r²SCAN": 0.17}, "absorbed_light_that_frees_the_carrier_eV": {"HSE06": 2.01, "DD-r²SCAN": 2.23, "HISS": 2.26}, "doubts_on_the_cross_section": "In HSE06 the capture releases over three times its relaxation energy, where one vibration gives far too little, and other routes usually take over. An attractive centre often captures much faster through its hydrogen-like states.", "direct_multiphonon_cross_section_at_300_K_cm²": {"HSE06": "under 1e-24", "DD-r²SCAN": "under 1e-24", "HISS": "under 1e-24", "r²SCAN": "under 1e-24"}, "in_HSE06": {"coupling_eV_per_u½Å": 0.016, "coupling_taken_at": "Ge_Zn(+1)", "Sommerfeld_factor_at_300_K": 11.0}}, "hole_capture": {"reaction": "Ge_Zn(+1) + h⁺ → Ge_Zn(+2)", "centre": "repulsive", "energy_released_eV": {"HSE06": 0.54, "DD-r²SCAN": 0.57, "HISS": 0.72, "r²SCAN": 0.21}, "barrier_on_the_curves_eV": {"HSE06": 0.05, "DD-r²SCAN": 0.07, "r²SCAN": 0.0}, "Marcus's_barrier_eV": {"HSE06": 0.04, "DD-r²SCAN": 0.04, "HISS": 0.09, "r²SCAN": 0.0}, "emitted_light_eV": {"HSE06": 0.23, "DD-r²SCAN": 0.26, "HISS": 0.37}, "its_width_at_0_K_eV": {"HSE06": 0.16, "DD-r²SCAN": 0.16, "HISS": 0.17}, "absorbed_light_that_frees_the_carrier_eV": {"HSE06": 0.87, "DD-r²SCAN": 0.91, "HISS": 1.1, "r²SCAN": 0.5}, "doubts_on_the_cross_section": "The coupling along the line is very weak, as it is where symmetry forbids it, so other vibrations, or a band just past the edge, may carry the capture. With the coupling at Ge_Zn(+1) instead, HSE06 gives 3.2e-21 cm².", "direct_multiphonon_cross_section_at_300_K_cm²": {"HSE06": 7e-20, "DD-r²SCAN": 4.8e-20, "HISS": 8.6e-21, "r²SCAN": 1.8e-19}, "its_range_among_the_hybrids_in_decades": 0.9, "in_HSE06": {"coupling_eV_per_u½Å": 0.0002, "coupling_taken_at": "Ge_Zn(+2)", "Sommerfeld_factor_at_300_K": 0.032, "coefficient_at_300_K_cm³_per_s": 9.5e-13, "cross_section_cm²": {"150 K": 8.3e-21, "450 K": 1.6e-19}, "its_activation_energy_near_300_K_eV": 0.06}}, "agreement_between_methods": {"the_level_lies": {"in the gap's lower half": "HSE06, DD-r²SCAN, HISS and r²SCAN"}, "the_lower_barrier_on_the_curves_is": {"the hole's": "HSE06, DD-r²SCAN, HISS and r²SCAN"}, "the_electron's_capture_is": {"inverted": "HSE06, DD-r²SCAN, HISS and r²SCAN"}, "the_hole's_capture_is": {"inverted": "HSE06, DD-r²SCAN and HISS", "not inverted": "r²SCAN"}, "range_of_λ_among_the_hybrids_as_percent_of_its_mean": 13}, "atoms_in_HSE06": {"orbital_that_takes_the_carrier": "By Löwdin's projections at x = 0.5 and one k-point, which can make like atoms differ, it has 24% on Ge1 (mostly s), 15% on Te3 (mostly p), 15% on Te2 (mostly p), 15% on Te1 (mostly p) and 15% on Te4 (mostly p), and 4% on the half of the atoms that is furthest from the defect.", "bonds_and_near_distances_that_change_most_Å_from_+2_to_+1": ["Te3–Ge1 2.628 → 2.746", "Te2–Ge1 2.628 → 2.745", "Te1–Ge1 2.628 → 2.745", "Te4–Ge1 2.629 → 2.743", "Zn2–Te2 2.754 → 2.686", "Te3–Zn1 2.754 → 2.686"], "columns": "atom | place at x = 0, in Å from the defect's middle | move to x = 1, in Å | moments at x = 0 and 1, in μB | Bader charges likewise", "nearest_atoms": ["Ge1 | 0.00 0.00 0.00 | 0.00 0.00 0.00 | 0.00 0.13 | 0.53 0.52", "Te1 | 1.52 1.51 1.52 | 0.07 0.07 0.07 | 0.00 0.16 | -0.46 -0.53", "Te2 | -1.51 -1.52 1.52 | -0.07 -0.07 0.07 | 0.00 0.16 | -0.46 -0.53", "Te3 | 1.52 -1.52 -1.51 | 0.07 -0.07 -0.07 | 0.00 0.16 | -0.46 -0.53", "Te4 | -1.52 1.52 -1.52 | -0.06 0.06 -0.06 | 0.00 0.16 | -0.46 -0.53", "Zn1 | 3.10 0.08 -3.10 | 0.00 -0.04 0.00 | 0.00 0.01 | 0.64 0.64", "Zn2 | -3.10 -3.10 -0.08 | 0.00 0.00 0.04 | 0.00 0.01 | 0.64 0.64"]}, "curves_in_HSE06": {"columns": "x | Q in u½Å | the cell's energy in eV above its own minimum, of Ge_Zn(+2) | of Ge_Zn(+1). Brackets mark a point that the curve leaves out, as one charge's electrons are changing their state there or before it, and a dash one that wasn't obtained.", "points": ["-2.56 | -8.34 | 2.636 | (4.358)", "-1.96 | -6.38 | 1.431 | 2.938", "-1.35 | -4.39 | 0.628 | 1.785", "-0.70 | -2.27 | 0.156 | 0.897", "0.00 | 0.00 | 0.000 | 0.299", "0.25 | 0.81 | 0.018 | 0.166", "0.50 | 1.63 | 0.071 | 0.073", "0.75 | 2.44 | 0.155 | 0.018", "1.00 | 3.25 | 0.270 | 0.000", "1.70 | 5.51 | 0.729 | 0.133", "2.49 | 8.09 | 1.470 | 0.587", "3.32 | 10.81 | (2.386) | 1.389", "4.22 | 13.73 | – | 2.560"]}, "host_crystal": {"primitive_cell_Å": ["3.0570 -3.0570 0.0000", "-3.0570 0.0000 -3.0570", "3.0570 3.0570 0.0000"], "supercell_matrix": [[-3, -6, -3], [-3, 0, 3], [-3, 0, -3]], "nearest_image_Å": 18.3, "means_over_directions_in_r²SCAN": {"optical_permittivity": 7.84, "static_permittivity": 10.5, "mean_longitudinal_optical_phonon_meV": 25}, "masses_of_one_band_and_valley_in_HSE06": {"electron": {"density_of_states": 0.12, "harmonic_mean": 0.12}, "hole": {"density_of_states": 0.73, "harmonic_mean": 0.23}}}, "run_times": ["HSE06 relaxation and search for lower electronic states in our DFT code, 3 runs (216 atoms): 33 to 48 s each on one H100.", "HSE06 in our DFT code: both charges' relaxations, the points of both curves, and the searches for lower electronic states (216 atoms): 335 s on one H100.", "HSE06 relaxation of the perfect supercell, and band edges in the primitive cell, in our DFT code (216 atoms): 14 s on one H100.", "HSE06 electron–phonon couplings with the band edges in our DFT code (216 atoms): 288 s on one H100.", "DD-r²SCAN in our DFT code: both charges' relaxations, the points of both curves, and the searches for lower electronic states (216 atoms): 814 s on one H100.", "DD-r²SCAN relaxation of the perfect supercell, and band edges in the primitive cell, in our DFT code (216 atoms): 34 s on one H100.", "HISS in our DFT code: both charges' relaxations, the points of both curves, and the searches for lower electronic states (216 atoms): 459 s on one H100.", "HISS relaxation of the perfect supercell, and band edges in the primitive cell, in our DFT code (216 atoms): 26 s on one H100.", "r²SCAN in our DFT code: both charges' relaxations, the points of both curves, and the searches for lower electronic states (216 atoms): 4,023 s on 32 vCPUs (AMD EPYC 9755).", "r²SCAN relaxation of the perfect supercell, and band edges in the primitive cell, in our DFT code (216 atoms): 102 s on 32 vCPUs (AMD EPYC 9755)."]}